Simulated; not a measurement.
{"formula": "Pb2ZrTiO6", "space_group": "R3m", "property": "a dopant's or impurity's charge states, levels and formation energy", "of": {"defect": "interstitial Ag"}, "series": ["Guests between the atoms in Pb2ZrTiO6 (R3m)", "Ag between the atoms in different crystals"], "results": {"r²SCAN": {"method": {"name": "r²SCAN supercell at one k-point, searched from several starting structures in PBEsol, corrected for its size, and set against HSE06's band edges, with the energies of the states that are stable or nearly so from a larger supercell of 130 atoms", "program": "VASP 6.6.1 for the supercells and the alignment of the band edges, and our DFT code for the host's permittivities, gap in HSE06 and competing phases, with our own scripts for the search, the relaxations and the size correction", "known_error": "As it's run here, against 10 measured levels of interstitials (all in Si or Ge), this method was 0.08 eV off on average, or 7% of the gap (18% at worst), where guessing mid-gap is 27% off. Any that it didn't find in the gap (2) count as at its edge. That passed our mark. As it's run here, against 33 measured levels of 4d and 5d metals on a site (21 in Si or Ge), this method was 0.18 eV off on average, or 14% of the gap (35% at worst), and mostly too high, where guessing mid-gap is 26% off. Any that it didn't find in the gap (5) count as at its edge. That passed our mark. The tests of the method as it's run here weren't blind: the calculation, and our rules for which values count, were refined after results on those cases had been seen, though nothing was fitted to them. Formation energies were checked only for 8 interstitial 3d metals in Si, and were 0.43 eV (16%) from measured ones on average, and mostly too low.", "formation_energies": "They are VASP's, all lowered by 0.05 eV, which is our DFT code's difference from it on single points at a charge of +1, each with its own elements. That is because VASP's PAW files here are lighter. At a charge of +6 the shifted energy still lies about 0.16 eV above our DFT code's."}, "values": {"host_band_gap_in_HSE06_eV": 3.88, "stable_charges": null, "transition_levels": [{"charges": "+3/+2", "above_valence_band_eV": 0.91, "below_conduction_band_eV": 2.97}, {"charges": "+2/+1", "above_valence_band_eV": 1.12, "below_conduction_band_eV": 2.76}, {"charges": "+1/-1", "above_valence_band_eV": 3.36, "below_conduction_band_eV": 0.52}], "formation_energy_with_fermi_level_at_valence_band_top_eV": {"+3": -1.06, "+2": -0.15, "+1": 0.97, "0": 4.41, "-1": 7.68}, "formation_energy_with_fermi_level_in_mid_gap_eV": 2.91, "growth_for_these_energies": {"favours_the_defect": "most", "chemical_potentials_from_elements_at_0_K_eV": {"Ag": 0.0}, "in_equilibrium_with": ["elemental Ag"]}, "unpaired_electrons": {"+3": 0, "+2": 1, "+1": 0, "-1": 0}, "capture_of_a_carrier": {"charge_before": 2, "captures": "electron", "zero_phonon_line_eV": 2.76, "relaxation_energy_eV": 0.98, "mean_phonon_energy_meV": 58, "huang_rhys_factor": 17.0, "classical_barrier_to_nonradiative_capture_eV": 0.8, "emission_peak_if_radiative_eV": 1.77, "emission_width_at_300_K_eV": 0.63}}, "bader_charges": {"method": "Bader's partition of r²SCAN's density in our DFT code, on VASP's structures and spins, in units of e. They are usually much smaller than formal charges.", "by_the_cell's_charge": {"+6": {"guest": 1.07, "nearest_neighbours": [{"element": "O", "count": 4, "mean_charge": -1.11, "in_the_perfect_crystal": -1.3}]}, "+5": {"guest": 1.06, "nearest_neighbours": [{"element": "O", "count": 4, "mean_charge": -1.12, "in_the_perfect_crystal": -1.3}]}, "+3": {"guest": 1.03, "nearest_neighbours": [{"element": "O", "count": 4, "mean_charge": -1.14, "in_the_perfect_crystal": -1.3}]}, "+2": {"guest": 0.75, "nearest_neighbours": [{"element": "O", "count": 4, "mean_charge": -1.21, "in_the_perfect_crystal": -1.3}]}, "+1": {"guest": 0.46, "nearest_neighbours": [{"element": "Pb", "count": 2, "mean_charge": 1.35, "in_the_perfect_crystal": 1.4}, {"element": "O", "count": 4, "mean_charge": -1.27, "in_the_perfect_crystal": -1.3}]}, "−1": {"guest": -0.07, "nearest_neighbours": [{"element": "Pb", "count": 2, "mean_charge": 1.26, "in_the_perfect_crystal": 1.4}, {"element": "Zr", "count": 1, "mean_charge": 2.54, "in_the_perfect_crystal": 2.64}, {"element": "Ti", "count": 1, "mean_charge": 2.17, "in_the_perfect_crystal": 2.35}, {"element": "O", "count": 4, "mean_charge": -1.29, "in_the_perfect_crystal": -1.3}]}}}, "second_code": {"method": "Our DFT code repeated the stable states in r²SCAN as single points on VASP's structures and spins, with its own PAW files and its own energies of the elements. It then searched each for a lower electronic state, with the spin free and the atoms held. The structures, the band edges, any change in a larger supercell and any hydrogen-like estimate are taken from the first calculation, so those aren't checked.", "levels_above_valence_band": {"(+3/+2)": {"VASP_eV": 0.91, "dft_eV": 0.93, "difference_as_percent_of_the_gap": 0.5}, "(+2/+1)": {"VASP_eV": 1.12, "dft_eV": 1.14, "difference_as_percent_of_the_gap": 0.4}, "(+1/−1)": {"VASP_eV": 3.36, "dft_eV": 3.39, "difference_as_percent_of_the_gap": 0.8}}, "formation_energy_from_the_elements_in_mid_gap": {"VASP_eV": 2.96, "dft_eV": 2.91, "difference_as_percent": -1.8}, "search_by_charge": {"+6": "It found no state more than 0.05 eV lower.", "+5": "It found no state more than 0.05 eV lower.", "+3": "It found no state more than 0.05 eV lower.", "+2": "It found no state more than 0.05 eV lower.", "+1": "It found no state more than 0.05 eV lower.", "−1": "It found no state more than 0.05 eV lower."}}, "g0w0": {"method": "Our DFT code ran G₀W₀ from r²SCAN, without spin–orbit coupling, on the host's own cell, with a k-mesh of 4×4×4, and on the defect's closed shells, with the supercell's 60 sites and one k-point. A closed shell's quasiparticle gives the level with the atoms held, and our own code corrects that for the cell's size, taking its charge as a point. VASP's energy of the relaxation that follows is added where an electron leaves, and subtracted where one arrives. A level that takes several electrons at once is the mean of its steps. These levels weren't converged in the cell's size or checked against measurements, and a d or f level can depend strongly on the functional from which G₀W₀ starts.", "host's_gap_eV": 4.11, "levels": {"(+3/+2)": {"r²SCAN's_level_as_percent_of_HSE06's_gap": 23, "G₀W₀'s_level_above_its_valence_band_eV": 0.85, "as_percent_of_its_gap": 21, "steps": [{"from_charge": 3, "to_charge": 2, "G₀W₀'s_level_with_the_atoms_held_eV": 1.91, "r²SCAN's_relaxation_energy_eV": 1.1, "doubt": "Relaxed from its copy nearest the initial structure, the final state lies 0.17 eV higher in this supercell, so the relaxation energy is unsure by at least that difference.", "change_in_a_larger_supercell_eV": 0.04}]}, "(+2/+1)": {"r²SCAN's_level_as_percent_of_HSE06's_gap": 29, "G₀W₀'s_level_above_its_valence_band_eV": 1.05, "as_percent_of_its_gap": 26, "steps": [{"from_charge": 1, "to_charge": 2, "G₀W₀'s_level_with_the_atoms_held_eV": 0.31, "r²SCAN's_relaxation_energy_eV": 0.76, "change_in_a_larger_supercell_eV": -0.02}]}}}}, "HSE06": {"method": {"name": "HSE06 supercell at one k-point, with the atoms relaxed from where r²SCAN left them after a search in PBEsol, and also from where the other hybrid did, and corrected for its size, with r²SCAN's changes of energy in a larger supercell of 130 atoms", "program": "Our DFT code, after the semilocal runs in VASP 6.6.1, with our own scripts for the search, the relaxations and the size correction", "known_error": "As it's run here, against 9 measured levels of interstitials (all in Si or Ge), this method was 0.13 eV off on average, or 12% of the gap (28% at worst), where guessing mid-gap is 26% off. Any that it didn't find in the gap (2) count as at its edge. That missed our pass mark, since it lacked over a fifth of the levels. It gave no value for 1 more. As it's run here, against 33 measured levels of 4d and 5d metals on a site (21 in Si or Ge), this method was 0.12 eV off on average, or 10% of the gap (32% at worst), and mostly too high, where guessing mid-gap is 26% off. Any that it didn't find in the gap (6) count as at its edge. That passed our mark. The tests of the method as it's run here weren't blind: the calculation, and our rules for which values count, were refined after results on those cases had been seen, though nothing was fitted to them."}, "values": {"host_band_gap_eV": 3.92, "stable_charges": null, "transition_levels": [{"charges": "+6/+5", "above_valence_band_eV": null, "below_conduction_band_eV": null}, {"charges": "+5/+3", "above_valence_band_eV": null, "below_conduction_band_eV": null}, {"charges": "+3/+2", "above_valence_band_eV": 0.78, "below_conduction_band_eV": 3.14}, {"charges": "+2/+1", "above_valence_band_eV": 1.03, "below_conduction_band_eV": 2.88}, {"charges": "+1/-1", "above_valence_band_eV": 3.23, "below_conduction_band_eV": 0.69}], "capture_of_a_carrier": {"charge_before": 2, "captures": "electron", "zero_phonon_line_eV": 2.88, "relaxation_energy_eV": 1.06, "mean_phonon_energy_meV": 60, "huang_rhys_factor": 17.7, "classical_barrier_to_nonradiative_capture_eV": 0.78, "emission_peak_if_radiative_eV": 1.82, "emission_width_at_300_K_eV": 0.66}}}, "DD-RSH-CAM": {"method": {"name": "DD-RSH-CAM supercell at one k-point, with the atoms relaxed from where r²SCAN left them after a search in PBEsol, and also from where the other hybrid did, and corrected for its size, with r²SCAN's changes of energy in a larger supercell of 130 atoms", "program": "Our DFT code, after the semilocal runs in VASP 6.6.1, with our own scripts for the search, the relaxations and the size correction", "known_error": "As it's run here, against 9 measured levels of interstitials (all in Si or Ge), this method was 0.23 eV off on average, or 20% of the gap (54% at worst), and mostly too high, where guessing mid-gap is 26% off. Any that it didn't find in the gap (2) count as at its edge. That missed our pass mark, since it lacked over a fifth of the levels. It gave no value for 1 more. As it's run here, against 31 measured levels of 4d and 5d metals on a site (21 in Si or Ge), this method was 0.17 eV off on average, or 13% of the gap (32% at worst), and mostly too high, where guessing mid-gap is 25% off. Any that it didn't find in the gap (6) count as at its edge. That passed our mark. It gave no value for 2 more. The tests of the method as it's run here weren't blind: the calculation, and our rules for which values count, were refined after results on those cases had been seen, though nothing was fitted to them."}, "values": {"host_band_gap_eV": 4.42, "stable_charges": null, "transition_levels": [{"charges": "+6/+5", "above_valence_band_eV": null, "below_conduction_band_eV": null}, {"charges": "+5/+3", "above_valence_band_eV": null, "below_conduction_band_eV": null}, {"charges": "+3/+2", "above_valence_band_eV": 0.87, "below_conduction_band_eV": 3.54}, {"charges": "+2/+1", "above_valence_band_eV": 1.27, "below_conduction_band_eV": 3.15}, {"charges": "+1/-1", "above_valence_band_eV": 3.24, "below_conduction_band_eV": 1.17}], "capture_of_a_carrier": {"charge_before": 2, "captures": "electron", "zero_phonon_line_eV": 3.15, "relaxation_energy_eV": 1.14, "mean_phonon_energy_meV": 61, "huang_rhys_factor": 18.5, "classical_barrier_to_nonradiative_capture_eV": 0.89, "emission_peak_if_radiative_eV": 2.01, "emission_width_at_300_K_eV": 0.68}}}}, "agreement": "This defect has no settled list of stable charges in r²SCAN, HSE06 or DD-RSH-CAM, so the functionals aren't compared on those, or on whether it has donor or acceptor levels. Of the levels that can be compared, (+1/−1) differs most: r²SCAN, HSE06 and DD-RSH-CAM put it 87%, 82% and 73% of the way up their gaps, and differ by 14% of the gap. Levels that aren't settled in HSE06 and DD-RSH-CAM are left out of this comparison, and may differ more. These results aren't independent: the hybrids start from r²SCAN's structures and spins, or from each other's, and try no other charge, and r²SCAN takes HSE06's band edges.", "formation_energy_from_the_elements_in_mid_gap": {"about": "The guest comes from its element at 0 K, and any atom that it replaces returns to its own, so no compound limits their chemical potentials. The Fermi level is in the middle of HSE06's gap, and each method has its own lowest charge there. The elements have r²SCAN's structures and magnetic orders in each method, but for weak moments and moves worth under 0.05 eV, and any change that r²SCAN found in a larger supercell is added in each. Unless it's noted otherwise, the r²SCAN and rev-vdW-DF2 values are VASP's, shifted by our DFT code's difference from it on single points in r²SCAN. The HSE06 value comes from the same code and supercells as its levels, with no dispersion forces. The rev-vdW-DF2 value comes from single points in VASP on r²SCAN's structures and spins, at each charge within 0.5 eV of the lowest in r²SCAN. HSE06's and rev-vdW-DF2's formation energies haven't been checked against measurements.", "r²SCAN": {"program": "VASP, shifted towards our DFT code", "charge": 1, "energy_eV": 2.91}, "HSE06": {"no_value": "It isn't settled in this method."}, "rev-vdW-DF2": {"program": "VASP, shifted towards our DFT code", "charge": 1, "energy_eV": 2.9}, "agreement": {"on_the_sign": "they agree", "spread_eV": 0.01, "spread_as_percent_of_the_mean_size": 0}}, "explaining_quantities": {"about": "These are for the first supercell, and the charges that came out stable, except those whose energy is only an estimate. Each functional relaxes from the last one's structure, and stops once it's predicted to gain under 8 meV more (16 in r²SCAN, after its first step), so distances may be a few hundredths of an Å off its own minimum, or still the last one's. One k-point can split bonds that should be equal, by as much as 6% for a soft centre in a narrow gap, and so a splitting of that size doesn't show a real distortion. A guest's move off its site may be false too. Orbitals are Kohn–Sham ones at the supercell's one k-point, which misses the band edges, and count from that functional's own valence-band top with no correction for the cell's charge, so they aren't transition levels. The nearest atoms needn't all be bonded.", "host_band_edges_on_r²SCAN's_structure_with_the_mean_potentials_aligned": {"r²SCAN": {"valence_band_top_eV": 0.0, "conduction_band_bottom_eV": 2.99}, "HSE06": {"valence_band_top_eV": -0.43, "conduction_band_bottom_eV": 3.45}}, "host_static_permittivity_in_r²SCAN_principal_values": [30.0, 177.4, 177.4], "r²SCAN": {"moments_and_shares": "within VASP's atomic spheres", "by_charge": {"+6": {"is_settled": false, "nearest_atoms_Å": {"O": [1.99, 2.0, 2.0, 2.02]}, "largest_move_of_a_host_atom_Å": 0.77, "the_cell's_moment_μB": 1, "moment_on_the_guest_μB": 0.02, "highest_filled_orbital": {"eV": -0.05, "percent_on_the_guest": 3}, "lowest_empty_orbital": {"eV": 0.48, "percent_on_the_guest": 2}}, "+5": {"is_settled": false, "nearest_atoms_Å": {"O": [1.99, 1.99, 2.01, 2.02]}, "largest_move_of_a_host_atom_Å": 0.94, "the_cell's_moment_μB": 0, "highest_filled_orbital": {"eV": -0.08, "percent_on_the_guest": 3}, "lowest_empty_orbital": {"eV": 1.03, "percent_on_the_guest": 7}}, "+3": {"is_settled": false, "nearest_atoms_Å": {"O": [2.0, 2.01, 2.01, 2.01]}, "largest_move_of_a_host_atom_Å": 0.9, "the_cell's_moment_μB": 0, "highest_filled_orbital": {"eV": -0.05, "percent_on_the_guest": 9}, "lowest_empty_orbital": {"eV": 1.0, "percent_on_the_guest": 40}}, "+2": {"is_settled": false, "nearest_atoms_Å": {"O": [2.15, 2.15, 2.15, 2.16]}, "largest_move_of_a_host_atom_Å": 0.95, "the_cell's_moment_μB": 1, "moment_on_the_guest_μB": 0.34, "highest_filled_orbital": {"eV": 0.24, "percent_on_the_guest": 34}, "lowest_empty_orbital": {"eV": 1.13, "percent_on_the_guest": 42}}, "+1": {"is_settled": false, "nearest_atoms_Å": {"O": [2.26, 2.28, 2.31, 2.33], "Pb": [2.68, 2.7]}, "largest_move_of_a_host_atom_Å": 0.9, "the_cell's_moment_μB": 0, "highest_filled_orbital": {"eV": 0.5, "percent_on_the_guest": 40}, "lowest_empty_orbital": {"eV": 3.05, "percent_on_the_guest": 0}}, "-1": {"is_settled": false, "nearest_atoms_Å": {"O": [2.33, 2.4, 2.59, 2.69], "Ti": [2.65], "Pb": [2.66, 2.69], "Zr": [2.79]}, "largest_move_of_a_host_atom_Å": 0.9, "the_cell's_moment_μB": 0, "highest_filled_orbital": {"eV": 2.32, "percent_on_the_guest": 19}, "lowest_empty_orbital": {"eV": 3.08, "percent_on_the_guest": 0}}}}, "HSE06": {"moments_and_shares": "Hirshfeld's and Voronoi's, in our DFT code", "by_charge": {"+6": {"is_settled": false, "nearest_atoms_Å": {"O": [1.98, 1.99, 1.99, 2.0]}, "largest_move_of_a_host_atom_Å": 0.82, "the_cell's_moment_μB": 1, "moment_on_the_guest_μB": 0.04, "highest_filled_orbital": {"eV": 0.04, "percent_on_the_guest": 4}, "lowest_empty_orbital": {"eV": 1.31, "percent_on_the_guest": 4}}, "+5": {"is_settled": false, "nearest_atoms_Å": {"O": [1.98, 1.98, 2.0, 2.0]}, "largest_move_of_a_host_atom_Å": 0.99, "the_cell's_moment_μB": 0, "highest_filled_orbital": {"eV": -0.05, "percent_on_the_guest": 3}, "lowest_empty_orbital": {"eV": 2.05, "percent_on_the_guest": 9}}, "+3": {"is_settled": false, "nearest_atoms_Å": {"O": [1.98, 1.99, 1.99, 2.0]}, "largest_move_of_a_host_atom_Å": 0.94, "the_cell's_moment_μB": 0, "highest_filled_orbital": {"eV": -0.04, "percent_on_the_guest": 7}, "lowest_empty_orbital": {"eV": 1.95, "percent_on_the_guest": 35}}, "+2": {"is_settled": false, "nearest_atoms_Å": {"O": [2.13, 2.14, 2.14, 2.15]}, "largest_move_of_a_host_atom_Å": 1.0, "the_cell's_moment_μB": 1, "moment_on_the_guest_μB": 0.38, "highest_filled_orbital": {"eV": 0.16, "percent_on_the_guest": 11}, "lowest_empty_orbital": {"eV": 2.04, "percent_on_the_guest": 38}}, "+1": {"is_settled": false, "nearest_atoms_Å": {"O": [2.25, 2.27, 2.31, 2.32], "Pb": [2.68, 2.73]}, "largest_move_of_a_host_atom_Å": 0.93, "the_cell's_moment_μB": 0, "highest_filled_orbital": {"eV": 0.28, "percent_on_the_guest": 28}, "lowest_empty_orbital": {"eV": 4.01, "percent_on_the_guest": 0}}, "-1": {"is_settled": false, "nearest_atoms_Å": {"O": [2.3, 2.31, 2.32, 2.33], "Pb": [2.69, 2.73]}, "largest_move_of_a_host_atom_Å": 0.99, "the_cell's_moment_μB": 0, "highest_filled_orbital": {"eV": 2.34, "percent_on_the_guest": 1}, "lowest_empty_orbital": {"eV": 3.99, "percent_on_the_guest": 6}}}}, "DD-RSH-CAM": {"moments_and_shares": "Hirshfeld's and Voronoi's, in our DFT code", "by_charge": {"+6": {"is_settled": false, "nearest_atoms_Å": {"O": [1.97, 1.97, 1.98, 1.98]}, "largest_move_of_a_host_atom_Å": 0.86, "the_cell's_moment_μB": 1, "moment_on_the_guest_μB": 0.04, "highest_filled_orbital": {"eV": 0.03, "percent_on_the_guest": 5}, "lowest_empty_orbital": {"eV": 1.96, "percent_on_the_guest": 4}}, "+5": {"is_settled": false, "nearest_atoms_Å": {"O": [1.96, 1.97, 1.98, 1.99]}, "largest_move_of_a_host_atom_Å": 1.04, "the_cell's_moment_μB": 0, "highest_filled_orbital": {"eV": -0.05, "percent_on_the_guest": 3}, "lowest_empty_orbital": {"eV": 2.62, "percent_on_the_guest": 6}}, "+3": {"is_settled": false, "nearest_atoms_Å": {"O": [1.97, 1.98, 1.98, 1.99]}, "largest_move_of_a_host_atom_Å": 0.97, "the_cell's_moment_μB": 0, "highest_filled_orbital": {"eV": 0.01, "percent_on_the_guest": 7}, "lowest_empty_orbital": {"eV": 2.57, "percent_on_the_guest": 35}}, "+2": {"is_settled": false, "nearest_atoms_Å": {"O": [2.13, 2.14, 2.14, 2.14]}, "largest_move_of_a_host_atom_Å": 1.03, "the_cell's_moment_μB": 1, "moment_on_the_guest_μB": 0.38, "highest_filled_orbital": {"eV": 0.21, "percent_on_the_guest": 10}, "lowest_empty_orbital": {"eV": 2.79, "percent_on_the_guest": 39}}, "+1": {"is_settled": false, "nearest_atoms_Å": {"O": [2.25, 2.27, 2.31, 2.31], "Pb": [2.7, 2.74]}, "largest_move_of_a_host_atom_Å": 0.95, "the_cell's_moment_μB": 0, "highest_filled_orbital": {"eV": 0.2, "percent_on_the_guest": 14}, "lowest_empty_orbital": {"eV": 4.67, "percent_on_the_guest": 0}}, "-1": {"is_settled": false, "nearest_atoms_Å": {"O": [2.3, 2.3, 2.32, 2.32], "Pb": [2.7, 2.74]}, "largest_move_of_a_host_atom_Å": 1.0, "the_cell's_moment_μB": 0, "highest_filled_orbital": {"eV": 1.53, "percent_on_the_guest": 1}, "lowest_empty_orbital": {"eV": 4.53, "percent_on_the_guest": 9}}}}}, "structure": {"host": {"relaxed_in": "r²SCAN", "relaxed_by": "our DFT code", "cell": {"a": 5.734, "c": 14.243}, "sites": [["Pb", "3a", 0, 0, 0], ["Pb", "3a", 0, 0, 0.4975], ["Zr", "3a", 0, 0, 0.7297], ["Ti", "3a", 0, 0, 0.2297], ["O", "9b", 0.1667, 0.8333, 0.2936], ["O", "9b", 0.1768, 0.8232, 0.7988]], "starting_structure": "a calculated one from the Materials Project"}, "defect_in_r²SCAN": {"supercell_vectors_Å": [[5.734, -6.621, -4.748], [-2.867, 8.276, -4.748], [5.734, 6.621, 4.748]], "the_16_nearest_atoms_from_the_guest_by_charge_Å": {"+6, not settled": [["O", 1.35, -0.86, 1.18], ["O", 0.0, -1.7, -1.06], ["O", -1.26, 0.95, -1.23], ["O", 0.22, 1.75, 0.98], ["Pb", 2.31, 1.03, -1.09], ["Pb", -1.86, -0.81, 1.91], ["Zr", -1.39, -0.8, -2.46], ["Ti", -1.28, 2.71, 0.04], ["Ti", 1.62, -2.56, 0.16], ["O", -2.47, 1.3, 1.2], ["Zr", 1.6, 0.93, 2.48], ["O", 2.79, -1.27, -1.22], ["O", -0.18, 0.16, 3.37], ["O", -2.94, -1.53, -1.35], ["O", 0.26, -0.03, -3.57], ["O", 3.11, 1.51, 1.03]], "+5, not settled": [["O", -0.01, 1.65, 1.12], ["O", 1.49, 0.77, -1.08], ["O", -1.56, -0.75, 1.03], ["O", -0.15, -1.62, -1.2], ["Pb", 1.64, -1.09, 1.9], ["Pb", -1.99, 1.04, -1.63], ["Zr", 1.39, -0.85, -2.5], ["Ti", -1.7, -2.48, -0.02], ["Ti", 1.43, 2.65, 0.07], ["Zr", -1.66, 0.86, 2.41], ["O", 0.27, -2.81, 1.2], ["O", 0.17, -0.13, 3.28], ["O", 0.0, 3.13, -1.28], ["O", -0.14, 0.09, -3.56], ["O", 2.81, 1.87, 1.19], ["O", -2.99, -1.79, -1.15]], "+3, not settled": [["O", -0.01, -1.66, -1.12], ["O", -0.04, 1.66, 1.13], ["O", 1.39, -0.88, 1.16], ["O", -1.41, 0.87, -1.14], ["Pb", 1.98, 1.15, -1.43], ["Pb", -1.88, -1.03, 1.74], ["Zr", -1.53, -0.84, -2.39], ["Ti", -1.49, 2.62, 0.12], ["Ti", 1.56, -2.58, 0.1], ["Zr", 1.48, 0.84, 2.51], ["O", 2.77, -1.68, -1.21], ["O", -2.88, 1.67, 1.11], ["O", -0.1, 3.34, -1.2], ["O", 0.05, -3.38, 1.1], ["O", 2.93, 1.67, 1.15], ["O", -0.12, 0.02, 3.62]], "+2, not settled": [["O", 0.06, 1.72, 1.28], ["O", -0.03, -1.72, -1.3], ["O", 1.52, -0.82, 1.28], ["O", -1.51, 0.83, -1.29], ["Pb", 1.94, 1.14, -1.51], ["Pb", -1.93, -1.08, 1.59], ["Zr", 1.46, -2.54, 0.11], ["Zr", -1.45, 2.56, 0.11], ["Ti", -1.52, -0.86, -2.39], ["Ti", 1.44, 0.82, 2.54], ["O", 2.85, 1.63, 1.19], ["O", -2.85, -1.67, -1.28], ["O", -2.96, 1.61, 1.16], ["O", 0.07, 0.03, 3.57], ["O", -0.09, -3.4, 1.17], ["O", -0.07, 3.38, -1.29]], "+1, not settled": [["O", 0.06, 1.84, 1.3], ["O", 1.63, -0.91, 1.31], ["O", -0.04, -1.8, -1.46], ["O", -1.6, 0.87, -1.45], ["Pb", -1.94, -1.1, 1.49], ["Pb", 1.89, 1.11, -1.57], ["Zr", 1.41, -2.52, 0.02], ["Zr", -1.42, 2.53, 0.04], ["Ti", 1.43, 0.84, 2.45], ["Ti", -1.49, -0.85, -2.41], ["O", 2.83, 1.59, 1.08], ["O", 0.09, 0.05, 3.51], ["O", -2.95, 1.6, 1.06], ["O", -2.86, -1.64, -1.35], ["O", -0.09, -3.42, 1.1], ["O", 2.91, -1.74, -1.35]], "-1, not settled": [["O", 0.13, -1.75, -1.53], ["O", -1.66, -1.15, 1.3], ["O", 1.74, 0.9, -1.69], ["Ti", -1.27, 0.84, 2.17], ["Pb", 2.01, -1.03, 1.39], ["O", 0.11, 2.23, 1.5], ["Pb", -1.8, 1.04, -1.71], ["Zr", 1.43, 2.39, -0.11], ["Zr", -1.35, -2.59, -0.16], ["Ti", 1.54, -0.92, -2.6], ["O", -2.71, 1.49, 0.85], ["O", -0.02, 0.03, 3.36], ["O", 3.03, 1.56, 0.87], ["O", -2.79, -1.66, -1.47], ["O", 0.01, 3.36, -1.38], ["O", 2.98, -1.52, -1.43]]}}}, "notes": {"on all the methods": ["Charges from +6 to −1 were calculated, in a supercell of 60 atoms whose images lie 10.0 Å apart. There, at one mean-value k-point, away from Γ, VASP relaxed 270 defect structures with PBEsol, and then, with r²SCAN, the best at each charge that the defect held. A relaxation stops, often at its first step in the second functional, once it is predicted to gain under 4 meV more in the first or 8 meV in the second (16 after its first step), and that gain is counted. One that runs out of steps may have up to 50 meV left. The size correction (after Kumagai and Oba) uses a static permittivity of 30 to 177 by axis. Of the structures in PBEsol, 180 began from random places, at charges of +6, +5, +4, +3, +2, +1, 0 and −1, and 39 of these came to no usable end. An earlier best structure at each such charge was also relaxed further in PBEsol, towards a tolerance of 0.2 meV. Where PBEsol left other forms near the best there, the lowest few were relaxed in r²SCAN too. Last, seven in PBEsol began from the best structure of a nearby charge. That stage, with its finds carried to nearby charges, lowered the first supercell's own state by 0.36 eV at +5 and 0.16 eV at +4. Since the first supercell's size can decide between close structures, nine more of them, at charges of +6, +5, +3, +2, +1 and −1, were relaxed in r²SCAN in a larger one too. No clearly lower state came of that.", "Only its likeliest places and some random ones were calculated, so a lower one may have been missed.", "A guest that takes a host atom's site, and leaves that atom between the others, can count as this defect too, but the search often misses such forms. The values aren't compared with those of the two as separate defects, which may cost less.", "Only the nearest neighbours are listed, so longer bonds may be left out.", "Every value leaves out spin–orbit coupling, which in r²SCAN narrows the host's gap by 0.03 eV (1%).", "The host was relaxed with its symmetry kept. On a coarser k-mesh that both codes took, VASP's gap with the supercell's PAW files differs from our DFT code's in HSE06 by −0.056 eV (−1.4%), and in DD-RSH-CAM by +0.013 eV (+0.3%). The conduction-band bottom is set by our DFT code's gap, so depths below it from VASP's cells would change by as much against VASP's own.", "DD-RSH-CAM's share of exact exchange comes from the electronic permittivity in r²SCAN, and wasn't made self-consistent. Fitted to the screening in the random-phase approximation on r²SCAN's bands, its inverse range is 1.40 Å⁻¹.", "The search can still miss a lower structure. In 91 settled defects of a random sample, twelve further random starting structures at each charge that they held lowered the least energy at some Fermi level by over 0.1 eV in 11, in r²SCAN's first supercell. The median of those falls was 0.4 eV (17% of the gap), and the largest 1.9 eV. Counting unstable charges too, 27 of 424 states fell by over 0.1 eV. This record's search had one more round than was tested there, and how often that still misses a structure wasn't measured.", "At a charge of +5 and +4, the search's last stage replaced its earlier state, for a gain of under 0.5 eV. That earlier state could still be the lower in a larger supercell or a hybrid.", "To scale any error here, 0.1 eV is 2.6% of this crystal's gap in HSE06. The tests and other runs of ours that the methods' notes cite mostly used earlier builds of the programs."], "on r²SCAN": ["Aligned by the mean electrostatic potential, HSE06's valence-band top lies 0.43 eV below r²SCAN's, and its conduction-band bottom 0.46 eV above r²SCAN's, whose gap is 2.99 eV with the supercell's settings. Unless it is said below, a deep level stays put while those edges move, so its depth changes by that edge's shift.", "With r²SCAN, VASP also relaxed the states that are stable or nearly so in a larger supercell, of 130 atoms whose images lie 12.8 Å apart, and corrected them likewise. That changed their energies by +0.59 eV at +6, +0.58 eV at +5, +0.21 eV at +4, +0.10 eV at +3, +0.15 eV at +2, +0.13 eV at +1 and +0.10 eV at −1. One more state was run in that cell, but at a charge of 0, a carrier that was held in the first cell didn't stay localised there by our test, which can be too strict, so its energy is less sure. The results include those changes, while the structures and the relaxation that follows a capture are the first cell's. Any other charge takes the change of the nearest one that was repeated. Counting from the valence-band top, the first cell alone gave (+6/+5) at 0.25 eV; (+5/+3) at 0.65 eV; (+3/+2) at 0.87 eV; (+2/+1) at 1.14 eV; (+1/−1) at 3.37 eV. Not all of that is settled. A still larger cell might move (+5/+3) and the formation energy by up to as much again, either way.", "The level (+1/−1) takes more than one electron at once, but there the charge 0 lies 0.09 eV higher, so near that a negative U isn't shown.", "At a charge of +1, it has 4 O at 2.26 to 2.33 Å and 2 Pb at 2.69 Å, and one Pb atom has moved 0.9 Å away from it. At a charge of +2, with one unpaired electron and 88% of the atoms' spin on one Ag and four O, it has 4 O at 2.15 Å, and one Pb atom has moved 1.0 Å away from it. At a charge of +3, it has 4 O at 2.01 Å, and one Pb atom has moved 0.9 Å away from it. At a charge of −1, it has 4 O at 2.33 to 2.69 Å, 1 Ti at 2.65 Å, 2 Pb at 2.66 to 2.69 Å and 1 Zr at 2.79 Å, and one O atom has moved 0.9 Å away from it. At a charge of +5, it has 4 O at 2.01 Å, and one Pb atom has moved 0.9 Å away from it.", "At a charge of +2 the defect can capture an electron from the conduction-band bottom, which frees 2.76 eV. The atoms then move, by 3.5 amu^½ Å in mass-weighted distance, and give 0.98 eV to phonons, so the emission peaks at 1.77 eV. Of that relaxation, 0.31 eV is the correction for the cell's size, mostly for the ions' polarisation beyond it. The motion and its forces are only those within the cell. By the forces that set off that motion, the phonons' mean energy is 58 meV, and so the Huang–Rhys factor is 17. That makes the band 0.56 eV wide at half its height in the cold, and 0.63 eV at 300 K. The two states' parabolas cross 0.80 eV up, which is the classical barrier to capture without light. Any error in HSE06's gap passes into these energies. Stiff modes rule the phonons' mean energy, so the Huang–Rhys factor is a lower bound. This isn't the light of a transition within Ag's own d or f shells, which wasn't calculated. The electron is taken from its band's edge, though by this method it first traps itself in this crystal, by 0.39 eV, which would lower the zero-phonon line by as much. In our tests of an earlier version of this method in GaN, emission peaks were 0.15 to 0.9 eV too low, or 4 to 26% of its gap.", "At a charge of +5 at least one starting structure didn't settle, or moved atoms too far out for this cell, and is left out. Where Ag has a partly filled d or f shell, its levels are less sure, since r²SCAN misplaces such a shell. At a charge of +6 the search's last stage found a form 0.5 eV lower in PBEsol. It isn't counted, since it moved atoms too far out for this cell, may have distorted the crystal as a whole, or didn't settle in r²SCAN, so such a state isn't ruled out, and the energy and levels at that charge may be off by as much. At a charge of +6 the correction for the cell's size is 1.5 eV. It takes the charge as a point, and hasn't been tested here at so high a charge, so what rests on that state is less sure than usual. The search stops at a charge of +6, though the defect may have more electrons to lose. So a level may be missing, and the formation energy too high where the Fermi level is low. Runs beyond it were made, but some didn't settle or moved atoms too far out for this cell.", "At a charge of +6 a lower form was found that couldn't be counted, so its energy and levels aren't settled. At a charge of +5, but for the move of the valence-band top to HSE06's, holes are bound hardly more deeply than in the perfect crystal, if at all, and may lie on the host. So that charge isn't counted. Whether a charge more positive than +3 is stable isn't known, since that turns on an energy that this method can't give.", "These numbers aren't settled, and are only for information. The charges that came out stable are +6, +5, +3, +2, +1 and −1. With the Fermi level at the valence-band top, the formation energy came out at −2.12 eV at a charge of +6, −1.89 eV at +5 and −1.06 eV at +4. Counted from the valence-band top, the runs put the level (+6/+5) at 0.23 eV and the level (+5/+3) at 0.41 eV.", "With the Fermi level less than 0.35 eV above the valence-band top its energy is below zero, so it would form until it had pushed the Fermi level back.", "The charge +2 is stable by only 0.11 eV, which is within this method's error, so it may not be stable at all. In such a compound of Pb and Ti, HSE06's gap may be too wide as well as too narrow, and the levels' depths err with it. The edges' error also passes into the formation energies of charged states, and of those with a shallow or localised carrier.", "The chemical potentials rest on energies at 0 K in r²SCAN, by our DFT code, of the elements, the host and any competing phases, each relaxed within its symmetry and searched for lower magnetic states in small cells. Those phases were picked from lists of known and predicted crystals by earlier calculations and learned potentials' estimates, so one may have been missed. Unmeasured cells that seem to be only the host with a little of the guest weren't counted."], "on HSE06": ["Our DFT code then relaxed the perfect cell and nine of the defect's structures in HSE06, on the same lattice. The perfect cell's atoms moved by up to 0.04 Å, which gained 0.07 eV, and the defect's structures were given the same moves beforehand. The valence-band top and the gap of 3.92 eV are HSE06's by our DFT code for the crystal's own cell, whose atoms were relaxed likewise, but on a k-mesh and with its symmetry kept. That widened the gap by 0.04 eV.", "The study in r²SCAN has these doubts. At a charge of +6 a lower form was found that couldn't be counted, so its energy and levels aren't settled. At a charge of +5, but for the move of the valence-band top to HSE06's, holes are bound hardly more deeply than in the perfect crystal, if at all, and may lie on the host. So that charge isn't counted. Whether a charge more positive than +3 is stable isn't known, since that turns on an energy that this method can't give. The hybrid started only from its structures and what those became in the other hybrid, so a level beside a charge of +6 and +5 isn't settled here either.", "At each structure's end our DFT code searched for a lower electronic state, with the net spin free. The atoms were held in that search, so it can miss a state that is lower only once they have moved. For the states that count it found none more than 0.03 eV lower.", "At a charge of −1 the defect was also relaxed from the structure and spin that it has in DD-RSH-CAM, which gave the state that counts, whose gain on relaxing is from there.", "With r²SCAN, VASP also relaxed the states that are stable or nearly so in a larger supercell, of 130 atoms whose images lie 12.8 Å apart, and corrected them likewise. That changed their energies by +0.59 eV at +6, +0.58 eV at +5, +0.21 eV at +4, +0.10 eV at +3, +0.15 eV at +2, +0.13 eV at +1 and +0.10 eV at −1. One more state was run in that cell, but at a charge of 0, a carrier that was held in the first cell didn't stay localised there by our test, which can be too strict, so its energy is less sure. HSE06 wasn't run in that cell, and its energies at those charges are given the same changes. A still larger cell might move a level by up to as much again, either way. Any other charge takes the change of the nearest one that was repeated.", "As the Fermi level rises through the gap, the defect's charge seems to go from +6 to +5, then +3, then +2, then +1, then −1. (+6/+5) isn't settled, and came out 0.15 eV above the valence-band top and 3.77 eV below the conduction-band bottom. (+5/+3) isn't settled, and came out 0.37 eV above the valence-band top and 3.55 eV below the conduction-band bottom. It takes more than one electron at once, but there the charge +4 lies 0.06 eV higher, so near that a negative U isn't shown. (+3/+2) lies 0.78 eV above the valence-band top and 3.14 eV below the conduction-band bottom. (+2/+1) lies 1.03 eV above the valence-band top and 2.88 eV below the conduction-band bottom. (+1/−1) lies 3.23 eV above the valence-band top and 0.69 eV below the conduction-band bottom. It takes more than one electron at once, but there the charge 0 lies 0.05 eV higher, so near that a negative U isn't shown.", "Counting from the valence-band top, the study from r²SCAN's energies, in HSE06's gap of 3.88 eV on r²SCAN's structure, has (+6/+5) at 0.23 eV; (+5/+3) at 0.41 eV; (+3/+2) at 0.91 eV; (+2/+1) at 1.12 eV; (+1/−1) at 3.36 eV. Not all of that study's levels are settled.", "At a charge of +1, it has 4 O at 2.25 to 2.32 Å and 2 Pb at 2.68 to 2.73 Å, and one Pb atom has moved 0.9 Å away from it. At a charge of +2, with one unpaired electron and 76% of the atoms' spin on one Ag and three O, it has 4 O at 2.14 Å, and one Pb atom has moved 1.0 Å away from it. At a charge of +3, it has 4 O at 1.99 Å, and one Pb atom has moved 0.9 Å away from it. At a charge of −1, it has 4 O at 2.32 Å and 2 Pb at 2.69 to 2.73 Å, and one Pb atom has moved 1.0 Å away from it. At a charge of +5, it has 4 O at 1.99 Å, and one Pb atom has moved 1.0 Å away from it.", "The defect's own relaxation in HSE06 gained 0.13 eV at +6, 0.14 eV at +5, 0.15 eV at +4, 0.07 eV at +3, 0.05 eV at +2, 0.04 eV at +1, 0.21 eV at 0 and 0.03 eV at −1.", "At a charge of +2 the defect can capture an electron from the conduction-band bottom, which frees 2.88 eV. The atoms then move, by 3.8 amu^½ Å in mass-weighted distance, and give 1.06 eV to phonons, so the emission peaks at 1.82 eV. Of that relaxation, 0.32 eV is the correction for the cell's size, mostly for the ions' polarisation beyond it. The motion and its forces are only those within the cell. By the forces that set off that motion, the phonons' mean energy is 60 meV, and so the Huang–Rhys factor is 18. That makes the band 0.59 eV wide at half its height in the cold, and 0.66 eV at 300 K. The two states' parabolas cross 0.78 eV up, which is the classical barrier to capture without light. Any error in HSE06's gap passes into these energies. Stiff modes rule the phonons' mean energy, so the Huang–Rhys factor is a lower bound. This isn't the light of a transition within Ag's own d or f shells, which wasn't calculated. This hybrid's light, as it's calculated here, wasn't checked against measurement.", "At a charge of +5 at least one starting structure didn't settle, or moved atoms too far out for this cell, and is left out. Where Ag has a partly filled d or f shell, its levels are less sure, since its starting structures and spins come from semilocal functionals, and a hybrid too can misplace such a shell. At a charge of +6 the search's last stage found a form 0.5 eV lower in PBEsol. It isn't counted, since it moved atoms too far out for this cell, may have distorted the crystal as a whole, or didn't settle in r²SCAN, so such a state isn't ruled out, and the energy and levels at that charge may be off by as much. That near the valence-band top, and at so high a charge, (+6/+5) may not lie in the gap at all, given the error of the correction for the cell's size. At a charge of +6 the correction for the cell's size is −0.6 eV. It takes the charge as a point, and hasn't been tested here at so high a charge, so what rests on that state is less sure than usual. The search stops at a charge of +6, though the defect may have more electrons to lose. So a level may be missing where the Fermi level is low. Runs beyond it were made, but some didn't settle or moved atoms too far out for this cell.", "In such a compound of Pb and Ti, HSE06's gap may be too wide as well as too narrow, and the levels' depths err with it."], "on DD-RSH-CAM": ["Our DFT code then relaxed the perfect cell and nine of the defect's structures in DD-RSH-CAM, on the same lattice. The perfect cell's atoms moved by up to 0.06 Å, which gained 0.17 eV, and the defect's structures were given the same moves beforehand. The valence-band top and the gap of 4.42 eV are DD-RSH-CAM's by our DFT code for the crystal's own cell, whose atoms were relaxed likewise, but on a k-mesh and with its symmetry kept. That widened the gap by 0.05 eV. DD-RSH-CAM's share of exact exchange falls from 100% at short range to 16% at long range, which is the inverse of the crystal's electronic permittivity, and is half way between at 0.3 Å. Where a band edge is made of d levels whose shell isn't full, DD-RSH-CAM's gap can be far too wide: by 1 to 3 eV in the monoxides from MnO to NiO (Liu et al., 2020, J. Phys.: Condens. Matter 32, 015502). In our tests it is 0.7 eV too wide in TiO₂, whose shell is empty, and in LiCoO₂, whose cobalt has no moment, it is 6.5 eV where HSE06 gives 4.2.", "The study in r²SCAN has these doubts. At a charge of +6 a lower form was found that couldn't be counted, so its energy and levels aren't settled. At a charge of +5, but for the move of the valence-band top to HSE06's, holes are bound hardly more deeply than in the perfect crystal, if at all, and may lie on the host. So that charge isn't counted. Whether a charge more positive than +3 is stable isn't known, since that turns on an energy that this method can't give. The hybrid started only from its structures and what those became in the other hybrid, so a level beside a charge of +6 and +5 isn't settled here either.", "At each structure's end our DFT code searched for a lower electronic state, with the net spin free. The atoms were held in that search, so it can miss a state that is lower only once they have moved. At a charge of −1 the state that counts is that search's, with opposed moments and no net spin, and lies 1.25 eV below the state with no net spin from which the search began, which is part of its gain on relaxing.", "At a charge of −1 the defect was also relaxed from the structure and spin that it has in HSE06, which gave no clearly lower state that it holds tightly.", "With r²SCAN, VASP also relaxed the states that are stable or nearly so in a larger supercell, of 130 atoms whose images lie 12.8 Å apart, and corrected them likewise. That changed their energies by +0.59 eV at +6, +0.58 eV at +5, +0.21 eV at +4, +0.10 eV at +3, +0.15 eV at +2, +0.13 eV at +1 and +0.10 eV at −1. One more state was run in that cell, but at a charge of 0, a carrier that was held in the first cell didn't stay localised there by our test, which can be too strict, so its energy is less sure. DD-RSH-CAM wasn't run in that cell, and its energies at those charges are given the same changes. A still larger cell might move a level by up to as much again, either way. Any other charge takes the change of the nearest one that was repeated.", "As the Fermi level rises through the gap, the defect's charge seems to go from +6 to +5, then +3, then +2, then +1, then −1. (+6/+5) isn't settled, and came out 0.51 eV above the valence-band top and 3.91 eV below the conduction-band bottom. (+5/+3) isn't settled, and came out 0.54 eV above the valence-band top and 3.88 eV below the conduction-band bottom. It takes more than one electron at once, but there the charge +4 lies 0.03 eV higher, so near that a negative U isn't shown. (+3/+2) lies 0.87 eV above the valence-band top and 3.54 eV below the conduction-band bottom. (+2/+1) lies 1.27 eV above the valence-band top and 3.15 eV below the conduction-band bottom. (+1/−1) lies 3.24 eV above the valence-band top and 1.17 eV below the conduction-band bottom. It takes more than one electron at once, but there the charge 0 lies 0.07 eV higher, so near that a negative U isn't shown.", "Counting from the valence-band top, the study from r²SCAN's energies, in HSE06's gap of 3.9 eV, has (+6/+5) at 0.23 eV; (+5/+3) at 0.41 eV; (+3/+2) at 0.91 eV; (+2/+1) at 1.12 eV; (+1/−1) at 3.36 eV. That puts (+6/+5) 3.65 eV, (+5/+3) 3.47 eV, (+3/+2) 2.97 eV, (+2/+1) 2.76 eV and (+1/−1) 0.52 eV below HSE06's conduction-band bottom. Not all of that study's levels are settled.", "At a charge of +1, it has 4 O at 2.25 to 2.31 Å and 2 Pb at 2.70 to 2.74 Å, and one Pb atom has moved 1.0 Å away from it. At a charge of +2, with one unpaired electron and 88% of the atoms' spin on one Ag and four O, it has 4 O at 2.13 Å, and one Pb atom has moved 1.0 Å away from it. At a charge of +3, it has 4 O at 1.98 Å, and one Pb atom has moved 1.0 Å away from it. At a charge of −1, it has 4 O at 2.30 to 2.32 Å and 2 Pb at 2.70 to 2.74 Å, and one Pb atom has moved 1.0 Å away from it. At a charge of +5, it has 4 O at 1.96 to 1.99 Å, and one Pb atom has moved 1.0 Å away from it.", "The defect's own relaxation in DD-RSH-CAM gained 0.29 eV at +6, 0.35 eV at +5, 0.29 eV at +4, 0.14 eV at +3, 0.10 eV at +2, 0.11 eV at +1, 0.40 eV at 0 and 1.42 eV at −1.", "At a charge of +2 the defect can capture an electron from the conduction-band bottom, which frees 3.15 eV. The atoms then move, by 4.0 amu^½ Å in mass-weighted distance, and give 1.14 eV to phonons, so the emission peaks at 2.01 eV. Of that relaxation, 0.33 eV is the correction for the cell's size, mostly for the ions' polarisation beyond it. The motion and its forces are only those within the cell. By the forces that set off that motion, the phonons' mean energy is 61 meV, and so the Huang–Rhys factor is 19. That makes the band 0.62 eV wide at half its height in the cold, and 0.68 eV at 300 K. The two states' parabolas cross 0.89 eV up, which is the classical barrier to capture without light. Any error in DD-RSH-CAM's gap passes into these energies. Stiff modes rule the phonons' mean energy, so the Huang–Rhys factor is a lower bound. This isn't the light of a transition within Ag's own d or f shells, which wasn't calculated. This hybrid's light, as it's calculated here, wasn't checked against measurement.", "At a charge of +5 at least one starting structure didn't settle, or moved atoms too far out for this cell, and is left out. Where Ag has a partly filled d or f shell, its levels are less sure, since its starting structures and spins come from semilocal functionals, and a hybrid too can misplace such a shell. At a charge of +6 the search's last stage found a form 0.5 eV lower in PBEsol. It isn't counted, since it moved atoms too far out for this cell, may have distorted the crystal as a whole, or didn't settle in r²SCAN, so such a state isn't ruled out, and the energy and levels at that charge may be off by as much. At a charge of +6 the correction for the cell's size is −0.6 eV. It takes the charge as a point, and hasn't been tested here at so high a charge, so what rests on that state is less sure than usual. The search stops at a charge of +6, though the defect may have more electrons to lose. So a level may be missing where the Fermi level is low. Runs beyond it were made, but some didn't settle or moved atoms too far out for this cell.", "The search can miss holes that are trapped on separate anions, and the hybrid was given a further start for them only where its notes say so, on one choice of atoms. So a state with several holes may lie lower than any here, by some tenths of an eV or more, which would move or add levels on the valence band's side."]}, "run_times": ["HSE06 single point, with a search for lower states, in our DFT code, 2 runs (60 to 61 atoms): 181 to 232 s each on 8 vCPUs (AMD EPYC, Intel Xeon).", "HSE06 relaxation, with a search for lower states, in our DFT code, 10 runs (60 to 61 atoms): 218 to 2,343 s each on 8 vCPUs (AMD EPYC, Intel Xeon).", "HSE06 band edges of the host in our DFT code (10 atoms): 26 s on 16 vCPUs (AMD EPYC).", "HSE06 relaxation of the host's own cell in our DFT code (10 atoms): 149 s on 8 vCPUs (Intel Xeon).", "HSE06 band edges of the host in our DFT code (10 atoms): 80 s on 8 vCPUs (Intel Xeon).", "DD-RSH-CAM single point, with a search for lower states, in our DFT code, 2 runs (60 to 61 atoms): 427 to 562 s each on 8 vCPUs (AMD EPYC, Intel Xeon).", "DD-RSH-CAM relaxation, with a search for lower states, in our DFT code, 11 runs (60 to 61 atoms): 348 to 11,839 s each on 8 vCPUs (AMD EPYC, Intel Xeon).", "DD-RSH-CAM band edges of the host in our DFT code (10 atoms): 46 s on 16 vCPUs (AMD EPYC).", "DD-RSH-CAM relaxation of the host's own cell in our DFT code (10 atoms): 126 s on 8 vCPUs (AMD EPYC).", "DD-RSH-CAM band edges of the host in our DFT code (10 atoms): 94 s on 8 vCPUs (AMD EPYC).", "HSE06 single point of a reference in our DFT code (1 atoms): 16 s on 8 vCPUs (AMD EPYC).", "r²SCAN single point, with a search for lower states, in our DFT code, 7 runs (60 to 61 atoms): 37 to 267 s each on 8 vCPUs (AMD EPYC, Intel Xeon).", "r²SCAN single point of a reference in our DFT code (1 atoms): 4 s on 8 vCPUs (AMD EPYC).", "G₀W₀ of the host in our DFT code (10 atoms): 34 s on 16 vCPUs (Intel Xeon).", "G₀W₀ of a doped supercell in our DFT code, 2 runs (61 atoms): 139 to 190 s each on 16 vCPUs (AMD EPYC, Intel Xeon)."]}